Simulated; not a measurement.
{"formula": "Sc4IrAu2Zn", "space_group": "R-3m", "property": "orbital make-up of the electronic states", "method": {"name": "r²SCAN, with Löwdin's projections of the states", "program": "our DFT code", "known_error": "In our tests on 61 crystals, our DFT code and VASP agreed within 0.05 eV on a centre and 1 point on a share nine times in ten, but another choice of orbitals often changes a share by 10 to 60% of itself, and typically moves a centre by 0.1 eV, or by 0.3 for an early metal's d and 0.7 for a metal's p."}, "notes": ["Our DFT code projects the states on free atoms' orbitals, made orthogonal by Löwdin's method, and our own script averages over energy, so counts and shares are approximate.", "A shell's centre is the mean energy of the middle 80% of its filled states, over all its element's atoms, and its marks are the means around their 10% and 90% points. Its count includes its share of the bonds, so a formally empty shell has one too.", "In our tests against measurement (in arXiv:1505.05245 and arXiv:2007.11150), r²SCAN put the d states of Zn and Cd 1.6 to 3.2 eV too high.", "Energies are from the Fermi level, and states are counted down to −12 eV, or −17 for Sc 3d and Zn 3d. A shell may have gaps between its marks, so its centre is a mean and needn't be a level. Weight in a distant band can pull a mark far out, and the centre too.", "Densities of states are of both spins, and are converged to about 5%, except beside narrow peaks and in dips. Those at the Fermi level are averaged over about 0.1 eV, so beside a steep edge they take in its tail.", "The rest of the states lies in shells that aren't named, such as most elements' outer s, or in no orbital, as between the atoms. Most metals' empty p shells aren't projected on, so their neighbours' counts and shares take in part of that weight.", "The d shell of Sc is wide enough to take in part of the neighbours' states, so its weight in the filled states and at the Fermi level can be too high.", "These states are calculated without spin–orbit coupling, which would split Au 5d and Ir 5d."], "values": {"filled_shells": {"Sc 3d": {"electrons_per_atom": 1.9, "centre_eV": -2.37, "lower_mark_eV": -5.5, "upper_mark_eV": -0.3}, "Ir 5d": {"electrons_per_atom": 8.2, "centre_eV": -2.77, "lower_mark_eV": -4.0, "upper_mark_eV": -1.9}, "Au 5d": {"electrons_per_atom": 9.6, "centre_eV": -5.32, "lower_mark_eV": -5.7, "upper_mark_eV": -4.3}, "Zn 3d": {"electrons_per_atom": 9.9, "centre_eV": -7.34, "lower_mark_eV": -7.4, "upper_mark_eV": -7.2}}, "states_at_the_fermi_level_per_eV_per_atom": 0.6, "mean_states_per_eV_per_atom_in_ranges_from_the_fermi_level": {"−1.5 to 0 eV": 0.51, "−0.3 to 0 eV": 0.65, "0 to 0.3 eV": 0.55, "0 to 1.5 eV": 0.79}, "shares_at_the_fermi_level_percent": {"Sc 3d": 60, "Ir 5d": 5, "Au 5d": 5, "the rest": 29}, "states_at_the_fermi_level_per_eV_per_atom_of_its_element": {"Sc 3d": 0.73, "Ir 5d": 0.27, "Au 5d": 0.12, "Zn 3d": 0.012}}, "structure": {"cell": {"a": 4.714, "c": 23.075}, "sites": [["Sc", "6c", 0, 0, 0.1194], ["Sc", "6c", 0, 0, 0.3704], ["Ir", "3a", 0, 0, 0], ["Au", "6c", 0, 0, 0.2424], ["Zn", "3b", 0, 0, 0.5]], "relaxed_in": "r²SCAN", "starting_structure": "a calculated one from the Alexandria database"}, "ground_state": {"method": "r²SCAN", "program": "our DFT code", "energy_above_hull_meV_per_atom": 18, "magnetic_order": "none"}, "notes_on_the_results": {"notes": ["Within 1.5 eV of the Fermi level the density of states, per eV and atom and averaged over about 0.1 eV, is highest (1.50) at the upper end of that range. Within 1.5 eV of the Fermi level it is lowest (0.24) at the lower end of that range."]}, "run_times": {"this_property": ["Our DFT code, r²SCAN single point with density of states (8 atoms, 9×9×9 k-mesh, 16×16×16 k-mesh for the density of states): 24 s on 16 vCPUs (AMD EPYC)."]}}